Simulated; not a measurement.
{"formula": "LiPaCl6", "space_group": "C2/m", "property": "effective masses", "method": {"name": "r²SCAN+rVV10 without spin–orbit coupling or phonons, as the bare bands' conductivity masses, averaged over each edge's carriers at 300 K", "program": "The DFT code and BoltzTraP2 26.3.1"}, "notes": ["A carrier's mass is the harmonic mean over directions.", "The distance to the next band is the least at one k-point, among the states within 0.1 eV of the edge.", "A density-of-states mass gives the effective density of states at 300 K, and can lie under the conductivity mass where a band isn't parabolic.", "Values are capped at 50 mₑ. A heavier mass is only rough, and the interpolation's noise can make it far too light.", "In reality an actinide's 5f bands are much changed by spin–orbit coupling and by correlation, which are left out, so the figures for any edge that is made of them are only a rough guide.", "Coordinates of k are in the reciprocal axes of the conventional cell.", "The remaining notes are on the crystal's structure and ground state.", "Few compounds of Pa have been made, so a missing competing phase is likelier than usual.", "Where empty 5f levels set the gap, that in r²SCAN+rVV10 can be far narrower than a hybrid functional's, and we haven't tested it against measurement.", "With spin–orbit coupling a gap in r²SCAN+rVV10 is usually too narrow, so it needn't be nearer the real one than the gap without."], "caution": "Some of these results are doubtful; see the notes after them.", "values": {"electron_mass_mₑ": "over 50", "electron_masses_by_direction_mₑ": {"along b": "over 50", "at 11° from a": "over 50", "at 11° from the normal to the ab plane": "over 50"}, "electron_mass_within_layers_mₑ": "over 50", "electron_density_of_states_mass_mₑ": 37, "effective_density_of_conduction_states_at_300_K_per_cm3": 5.7e+21, "conduction_bottom_at": "zone-boundary point k = (0, 1, 0.5)", "distance_to_the_next_conduction_band_eV": 0.17, "hole_mass_mₑ": 3.0, "hole_masses_by_direction_mₑ": {"along [10−1]": 1.6, "along [101]": 4.1, "along b": 7.7}, "hole_mass_within_layers_mₑ": 2.3, "hole_density_of_states_mass_mₑ": 4.9, "effective_density_of_valence_states_at_300_K_per_cm3": 2.7e+20, "valence_top_at": "near k = (0.6, 0, −0.58)", "distance_to_the_next_valence_band_eV": 0.07}, "structure": {"cell": {"a": 6.364, "b": 10.959, "c": 6.354, "beta": 108.5}, "sites": [["Li", "2a", 0, 0, 0], ["Pa", "2d", 0, 0.5, 0.5], ["Cl", "4i", 0.2523, 0, 0.7445], ["Cl", "8j", 0.25, 0.3405, 0.753]], "relaxed_in": "r²SCAN+rVV10", "starting_structure": "a calculated one from the Alexandria database"}, "ground_state": {"method": "r²SCAN+rVV10", "program": "dft", "energy_above_hull_meV_per_atom": 0, "magnetic_order": "none"}, "notes_on_the_results": {"notes": ["The conduction band comes within 0.02 eV of its bottom at a point near k = (0.6, 0, −0.58) too.", "Electrons, whose edge lies at the zone-boundary point k = (0, 1, 0.5): 240 mₑ along b, 270 at 11° from a and 740 at 11° from the normal to the ab plane, with a harmonic mean of 330. Within the layers the mass runs from 270 mₑ at 11° from a to 740 at 11° from the normal to the ab plane, with a harmonic mean of 400. Their band comes within 0.02 eV of that edge at a point near k = (0.6, 0, −0.58), where the gap counts as direct. Their density-of-states mass, with all bands and valleys, is 37.3 mₑ. At the edge's own wavevector, the next band lies 0.30 eV higher. Among the states within 0.1 eV of the edge, that vertical distance falls to about 0.17 eV.", "With spin–orbit coupling the conduction bottom is at Γ, so the electrons' masses may differ from these."], "on_the_method": {"known_error": "We have no test on bands as narrow as its electrons' and holes', whose masses depend strongly on the functional, and whose real carriers often hop as small polarons."}}, "run_times": {"this_property": ["r²SCAN+rVV10 single point with band energies, 5 runs (8 atoms, 45 k-points): from 4 s (bands at 84 k-points) to 13 s (bands at 265 k-points) on 16 vCPUs (AMD EPYC), summing to 45 s.", "r²SCAN+rVV10 single point with band energies (8 atoms, 45 k-points, bands at 1 k-point): 4 s on 4 vCPUs (AMD EPYC).", "BoltzTraP2, band interpolation and Boltzmann transport (8 atoms, 8 bands, 598 irreducible k-points): 11 s on 4 vCPUs (AMD EPYC).", "Together these used 13 vCPU-minutes."]}}